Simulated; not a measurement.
{"formula": "AgZnCo2F8", "space_group": "Cmmm", "property": "effective masses", "method": {"name": "r²SCAN+U without spin–orbit coupling or phonons, as the bare bands' conductivity masses, averaged over each edge's carriers at 300 K", "program": "The DFT code and BoltzTraP2 26.3.1"}, "notes": ["A carrier's mass is the harmonic mean over directions.", "The distance to the next band is the least at one k-point, among the states within 0.1 eV of the edge.", "The masses are averaged over magnetic domains.", "The moments are held in their order, which a real crystal may have lost at 300 K. Another order, even of nearly the same energy, can halve or double a heavy mass.", "Values are capped at 50 mₑ. A heavier mass is only rough, and the interpolation's noise can make it far too light.", "These masses can depend strongly on the U, and with the same U two codes differed by a quarter in one of our tests. Real carriers in such a crystal may hop as small polarons, which are left out.", "The remaining notes are on the crystal's structure and ground state.", "r²SCAN+U can choose the wrong magnetic order, or give one to a crystal that really has none."], "caution": "Some of these results are doubtful; see the notes after them.", "structure": {"cell": {"a": 6.71, "b": 6.651, "c": 6.611}, "sites": [["Ag", "2a", 0, 0, 0], ["Zn", "2d", 0, 0, 0.5], ["Co", "4l", 0, 0.5, 0.2594], ["F", "4i", 0, 0.3155, 0], ["F", "4j", 0, 0.3037, 0.5], ["F", "8o", 0.206, 0, 0.2743]], "relaxed_in": "r²SCAN+U (U = 2.3 eV on Co)", "starting_structure": "a calculated one from the Alexandria database"}, "values": {"electron_mass_mₑ": 16, "electron_masses_by_direction_mₑ": {"along c": 7.7, "along b": 25, "along a": 48}, "electron_density_of_states_mass_mₑ": 12, "effective_density_of_conduction_states_at_300_K_per_cm3": 1.1e+21, "distance_to_the_next_conduction_band_of_its_spin_eV": 3.22, "hole_mass_mₑ": 12, "hole_masses_by_direction_mₑ": {"along c": 4.4, "along a": 45, "along b": "over 50"}, "hole_density_of_states_mass_mₑ": 15, "effective_density_of_valence_states_at_300_K_per_cm3": 1.5e+21, "distance_to_the_next_valence_band_of_its_spin_eV": 0.06}, "ground_state": {"method": "r²SCAN+U", "program": "dft", "energy_above_hull_meV_per_atom": 30, "magnetic_order": "antiferromagnetic"}, "notes_on_the_results": {"notes": ["Holes: 4.36 mₑ along c, 45.3 along a and 250 along b, with a harmonic mean of 11.7. Their density-of-states mass, with all bands and valleys, is 15.0 mₑ. At the edge's own wavevector, the next band of its spin lies 0.10 eV lower. Among the states within 0.1 eV of the edge, that vertical distance falls to about 0.06 eV.", "HSE06 puts a band edge in another valley, so the masses may differ from these.", "The gap of these bands, 0.34 eV, is well under HSE06's, 1.21, but HSE06 can overstate the gaps of such compounds, so either may be the nearer.", "The real crystal may be a metal, without these band edges.", "The magnetic cell is twice as large as the crystal's primitive cell. That folds the bands, so the next band can be the same one, brought from another wavevector.", "The remaining notes are on the crystal's structure and ground state.", "In its magnetic order, a distortion shifts atoms by up to 0.01 Å, which is averaged out in the structure that is given.", "The crystal has moments on Ag, which has no U, and in our tests on such compounds the gap in r²SCAN+U was typically a third of HSE06's."], "on_the_method": {"known_error": "We have no test on magnets or on bands as narrow as its electrons' and holes', whose masses depend strongly on the functional and the U, and whose real carriers often hop as small polarons."}}, "run_times": {"this_property": ["r²SCAN+U single point with band energies, 5 runs (24 atoms, 120 k-points, spin-polarised): from 34 s (bands at 1 k-point) to 2.5 min (bands at 320 k-points) on 16 vCPUs (AMD EPYC), summing to 8.1 min.", "BoltzTraP2, band interpolation and Boltzmann transport (24 atoms, 8 bands, 219 irreducible k-points): 5 s on 4 vCPUs (AMD EPYC).", "Together these used 2.2 vCPU-hours."]}}